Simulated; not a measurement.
{"formula": "LaRh2Bi2", "space_group": "P4/nmm", "property": "magnetic ground state among collinear orders", "method": {"name": "r²SCAN", "program": "dft", "known_error": "On metals with no moment on V to Ni or in an f shell in our tests, it told rightly whether a magnet has a net moment or is an antiferromagnet in 4 of 7, gave moments to 7 of 18 that have no magnetic order, and made weak magnets' moments several times too large. Its competing phases and elements may have used any of our builds. Put on one zero, their energies agreed within 0.13 meV per atom in nine of ten, but about one magnetic run in fifty ended in another state."}, "notes": ["The moments are spins alone, and a site's is that within a sphere whose radius is about 0.4 of its atom's shortest bond.", "A label such as Rh1 counts that element's sites, in the structure's order.", "The values with spin–orbit coupling rest on a further run, with no atom moved and the spins started along c. All the others leave it out.", "The magnetic orders were compared without spin–orbit coupling, which is strong on Rh, and can change which is lowest."], "caution": "Some of these results are doubtful; see the notes after them.", "structure": {"origin_choice": 2, "cell": {"a": 4.683, "c": 10.774}, "sites": [["La", "2c", 0.25, 0.25, 0.2395], ["Rh", "2a", 0.75, 0.25, 0], ["Rh", "2c", 0.25, 0.25, 0.6267], ["Bi", "2b", 0.75, 0.25, 0.5], ["Bi", "2c", 0.25, 0.25, 0.8703]], "relaxed_in": "r²SCAN", "starting_structure": "a guess, made by putting other elements into another crystal's structure, and relaxing or resizing it with learned potentials"}, "values": {"magnetic_order": "ferromagnetic", "kind_of_order_is_decided_in_this_method": false, "net_moment_μB_per_formula_unit": 0.49, "magnetisation_T": 0.048, "site_moments_μB": {"Rh1": 0.45}, "spin_polarisation_at_fermi_level_percent": -1, "with_spin_orbit": {"sizes_of_spin_moments_μB": {"Rh": {"from": 0.01, "to": 0.43}}, "net_spin_moment_μB_per_formula_unit": 0.45}, "without_it_on_the_same_k_points": {"sizes_of_spin_moments_μB": {"Rh": {"from": 0.01, "to": 0.44}}, "net_spin_moment_μB_per_formula_unit": 0.48}, "list_of_orders": [{"order": "parallel spins", "energy_meV_per_magnetic_atom": 0}, {"order": "spins opposed in none of the Rh1–Rh1 pairs at 3.31 Å and all at 10.77 Å", "energy_meV_per_magnetic_atom": 0.9}, {"order": "spins opposed in half of the Rh1–Rh1 pairs at 3.31 Å and all at 10.77 Å (0.2 μB on Rh)", "energy_meV_per_magnetic_atom": 16.3}, {"order": "spins opposed in half of the Rh1–Rh1 pairs at 3.31 Å and none at 10.77 Å (0.2 μB on Rh)", "energy_meV_per_magnetic_atom": 16.4}]}, "ground_state": {"method": "r²SCAN", "program": "dft", "energy_above_hull_meV_per_atom": 26}, "notes_on_the_results": {"notes": ["By their coarse meshes of k-points, the list's energies can be several meV off.", "The polarisation is averaged over about 0.1 eV, and is negative since it favours the minority spin.", "Another structure of this formula, one from Alexandria in space group P2_1/m, lies 12 meV per atom below the crystal.", "The magnetic order is undecided, since the lowest states are too close to rank with confidence. One of them has opposed spins and no net moment, and the values are for another. DFT often gives a metal weak moments that the real one lacks, so this one's may not be real.", "This is the lowest state found from ten collinear starts. The list's distances and energies, per magnetic atom, are from rougher runs with fewer k-points, on the structure relaxed from parallel spins. With the two compared states relaxed and with the full k-points, the best other state lies 0.9 meV per magnetic atom higher. The list leaves out further states, from +16.4 up. The atoms that count as magnetic here are half of the Rh."]}}